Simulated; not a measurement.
{"formula": "RuPS", "space_group": "P2_1", "property": "band gap under pressure", "method": {"name": "r²SCAN, from cells of slightly less and more volume with the shape and atoms relaxed, at 0 K", "program": "dft", "known_error": "In our tests of r²SCAN on nine mostly stiff crystals without moments, the gap's dE/d ln V was on average 1.0 eV from the measured one and its dE/dP 7 meV per GPa, though a soft crystal's error per GPa can be many times that."}, "notes": ["The remaining notes are on the crystal's structure and ground state.", "The gap in r²SCAN is typically 20 to 30% too narrow, by our tests."], "caution": "Some of these results are doubtful; see the notes after them.", "values": {"gap_slope_with_pressure_meV_per_GPa": 2.0, "gap_slope_with_log_volume_eV": -0.35, "least_direct_gap_slope_with_log_volume_eV": -1.66, "hydrostatic_bulk_modulus_GPa": 179}, "structure": {"cell": {"a": 5.777, "b": 5.774, "c": 5.849, "beta": 111.7}, "sites": [["Ru", "2a", 0.2252, 0, 0.458], ["Ru", "2a", 0.2243, 0.4962, 0.9607], ["P", "2a", 0.1615, 0.1296, 0.0676], ["P", "2a", 0.3427, 0.6228, 0.3833], ["S", "2a", 0.1641, 0.3815, 0.5631], ["S", "2a", 0.3411, 0.8891, 0.8862]], "relaxed_in": "r²SCAN", "starting_structure": "a calculated one from the Alexandria database"}, "ground_state": {"method": "r²SCAN", "program": "dft", "energy_above_hull_meV_per_atom": 47, "band_gap_eV": 1.11, "magnetic_order": "none"}, "notes_on_the_results": {"notes": ["With 2% less and more volume (steps of 0.02 in ln V), and the shape and atoms relaxed, the pressure changes by +3.75 and −3.41 GPa, which is a bulk modulus of 179 GPa. Each 1% of volume changes a by 0.35%, b by 0.30% and c by 0.31%, and the angles too.", "The r²SCAN gap changes by +7 meV when squeezed and by −7 meV when stretched, so dE/d ln V is −0.35 eV and dE/dP is 2.0 meV per GPa.", "The least direct gap changes by +33 meV when squeezed and by −34 meV when stretched, so its dE/d ln V is −1.66 eV and its dE/dP is 9.3 meV per GPa.", "A slope of under 1 eV in the volume is within the method's error, so even its sign is unsure.", "The remaining notes are on the crystal's structure and ground state.", "The crystal lies 47 meV per atom above another structure of this formula, one from our own calculations in space group P2_1/c."]}, "run_times": {"this_property": ["r²SCAN relaxation in a fixed cell, 7 runs (12 atoms, 240 k-points): from 16 s (4 steps) to 31 s (6 steps) on 16 vCPUs, summing to 2.6 min.", "r²SCAN single point with band energies, 2 runs (12 atoms, 48 k-points): 9 s (bands at 96 k-points) and 10 s (bands at 97 k-points) on 16 vCPUs (AMD EPYC).", "r²SCAN single point with band energies (12 atoms, 48 k-points, bands at 54 k-points): 11 s on 4 vCPUs (AMD EPYC).", "Together these used 48 vCPU-minutes."]}}